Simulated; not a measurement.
{"material": "amorphous SiO₂/largely crystalline HfO₂ with an oxide layer of 50% Ge and 50% Lu, at 10.9×10¹⁴ cations/cm²", "family": "thinner and thicker dipole layers between amorphous silica and largely crystalline hafnia", "design": {"dopant": "Ge", "codopant": "Lu", "share": 50, "cations": 12}, "added_cations_1e14_per_cm2": {"Ge": 5.44, "Lu": 5.44}, "method": "Learned potentials made this structure. NEP89 quenched the two films, and PET-MAD relaxed them, and then, with every mass set to 25 u, melted the middle of the stack at 5000 K, held it at 3200 K for 4.5 ps, cooled it to 1400 K in 9 ps and then to 100 K, and relaxed it. r²SCAN at 500 eV (PAW, Γ point, dipole correction) then relaxed it for up to 12 steps, towards 0.12 eV/Å. Atoms tagged 0 stayed where the potentials put them, and those tagged 2 moved as one body. The undoped stacks' and crystalline oxides' values were calculated beforehand in the DFT code, with the same PAW files. A threshold shift is the vacuum step of a blank, which is the same stack with a layer of HfO₂, less this stack's. The blank's layer has as many cations as this one. What HSE06 adds to the blank is taken from a blank with eight. No cell was tested for whether bonds still join the silica to the hafnia.", "check_against_measurements": "At this dose the method failed its check. With La, Al and Y, mean shifts from the blank were 0.37 V off, where predicting no shift gives 0.29, though the three came out in the measured order. From the stack with no layer, which wasn't the check's zero, they were 0.20 V off. The measured values were interpolated or scaled from other doses, and the other elements and quantities are unchecked at this one. No measured shift was compared for Ge. No measured shift was compared for Lu.", "limits": "There is no silicon channel, gate metal or fixed charge, and the layer was put at the interface by hand. The potentials have no explicit long-range electrostatics. PET-MAD's energies favour large dipoles more than r²SCAN's do, so it probably exaggerates differences between layers. The slab's free faces can set its gap. The melt's height is fixed by an assumed volume for each oxide, which the added thickness mostly repeats.", "note": "This is one small glass. Its step scatters from glass to glass by 0.6 to 1.2 V, depending on the layer, so only the mean of many is a prediction. A state's shares are as the DFT code divides it among the atoms, and another division would give other shares.", "zero_of_the_shifts": "The blank only adds HfO₂ to HfO₂, which should shift nothing, yet its vacuum step lies 0.41 ± 0.05 V from that of the stack with no layer, for an unknown cause. So the zero of these shifts is unsure by about that much, and those from the blank were mostly more negative than the measured ones. This layer's mean shift is negative from the blank and positive from the stack with no layer, so the calculation doesn't show which way it moves a threshold.", "threshold_shift_of_all_cells_V": {"mean": -0.181, "standard_error": 0.082, "cells": 127, "mean_from_the_stack_with_no_layer": 0.219}, "r2SCAN": {"vacuum_step_hafnia_less_silica_eV": -1.697, "slab_gap_eV": 3.971, "highest_filled_state_shares": {"Si": 0.0, "O": 0.95, "Hf": 0.04, "Lu": 0.0, "Ge": 0.0}, "lowest_empty_state_shares": {"Si": 0.01, "O": 0.5, "Hf": 0.35, "Lu": 0.02, "Ge": 0.11}, "threshold_shift_V": -0.238, "largest_force_left_eV_per_angstrom": 0.115, "dopants": {"Ge": {"effective_coordination_number": 4.13, "oxygen_bond_angstrom": 1.777, "share_of_its_oxygens_on_Si": 0.13, "share_of_its_oxygens_on_Hf": 0.57}, "Lu": {"effective_coordination_number": 5.35, "oxygen_bond_angstrom": 2.223, "share_of_its_oxygens_on_Si": 0.44, "share_of_its_oxygens_on_Hf": 0.44}}, "Si_O_Si_bridges": 41, "oxygens_on_one_Si": 14, "O_O_bonds": 0}, "structure_from_the_learned_potentials": {"cell_angstrom": [10.5, 10.5, 30.0], "elements": "Si O Si Si Si O O Si O O Si O O O O O Si O Si O O O O Si O Si Si O O O O Si O O O Si Si Si O O O Si Si Si Si O Si O O O O O O Si O O Si O O O O O O O O O Si O O Si O O Hf Hf O O O O Hf O Hf O O O O O O O Hf O O O O Hf Hf O O O Hf Hf O O Hf Hf O O O Hf O O O O O O O Hf Hf O Hf O O O O O O O O Hf O Hf O Hf Hf O O Hf O Hf O Hf O Hf Hf O O O Lu O Lu Ge Ge O Ge O O O O O O Lu O Lu Ge O O O O Ge O Lu O O O O O Ge Lu", "tags": "000101000001100001110101011000110100001110110110101011000011010011101011212221211122111211212222122122212211221122212211112211121211211221221111111111111111111111111111111111111", "positions_angstrom": [[4.517, 4.554, 6.015], [3.075, 4.313, 6.708], [4.161, 9.939, 6.032], [7.311, 7.781, 12.149], [8.043, 7.101, 6.098], [4.312, 0.607, 10.037], [4.951, 3.144, 5.358], [3.866, 0.668, 8.513], [1.1, 3.578, 8.375], [8.564, 9.489, 8.464], [5.426, 1.963, 6.375], [9.585, 10.236, 10.711], [0.167, 1.587, 12.142], [9.339, 2.092, 8.103], [1.422, 2.11, 6.268], [8.844, 5.83, 5.501], [1.598, 0.598, 6.848], [6.154, 7.503, 16.795], [8.097, 3.059, 14.286], [7.392, 8.752, 10.837], [9.036, 8.365, 6.16], [6.244, 3.955, 11.15], [6.899, 2.22, 6.941], [9.484, 6.531, 10.94], [2.257, 0.732, 8.327], [6.678, 5.396, 10.732], [8.769, 9.071, 9.969], [7.51, 6.721, 7.595], [4.508, 1.939, 7.729], [8.569, 0.456, 6.206], [0.547, 6.727, 13.75], [2.034, 9.264, 12.773], [5.689, 4.797, 7.122], [6.371, 6.478, 11.954], [2.621, 10.382, 5.813], [6.006, 6.187, 7.894], [9.541, 4.578, 6.217], [8.461, 1.982, 6.722], [5.257, 0.721, 12.507], [5.864, 5.997, 9.47], [9.658, 7.719, 9.879], [9.264, 9.726, 6.996], [3.913, 0.935, 11.577], [1.456, 6.465, 12.383], [1.624, 3.633, 6.822], [0.034, 10.07, 15.521], [9.91, 0.181, 12.223], [5.227, 0.574, 5.56], [4.993, 9.632, 15.467], [0.638, 4.596, 5.958], [0.134, 4.048, 13.095], [5.017, 7.252, 7.173], [2.716, 9.088, 14.216], [3.827, 8.512, 15.244], [9.304, 4.631, 7.85], [4.519, 5.859, 5.024], [5.155, 7.275, 5.547], [0.322, 10.137, 7.041], [6.959, 8.318, 13.616], [6.652, 2.306, 14.39], [6.736, 7.377, 5.163], [8.488, 2.775, 12.7], [4.384, 8.617, 5.126], [4.37, 9.854, 7.672], [2.072, 7.889, 11.934], [9.9, 3.395, 10.387], [9.96, 3.042, 12.001], [8.979, 3.137, 5.7], [0.446, 5.933, 11.225], [10.008, 3.449, 8.735], [2.724, 10.408, 11.937], [8.305, 5.528, 10.497], [3.729, 2.906, 23.456], [2.072, 7.1, 20.778], [8.973, 1.495, 22.971], [3.732, 1.534, 24.93], [1.982, 4.024, 23.154], [9.079, 3.658, 18.554], [0.231, 2.909, 23.451], [6.97, 2.956, 21.412], [5.416, 1.682, 20.848], [0.81, 5.517, 20.415], [5.478, 1.495, 22.97], [3.727, 6.794, 24.901], [6.762, 4.943, 16.863], [5.727, 6.365, 19.515], [8.846, 6.882, 18.77], [1.984, 9.28, 23.142], [5.444, 4.83, 20.831], [0.391, 8.051, 17.35], [7.23, 4.354, 24.974], [7.827, 5.168, 20.822], [3.726, 4.352, 24.976], [0.233, 8.164, 23.422], [5.478, 5.502, 24.54], [8.978, 4.021, 23.159], [10.418, 0.03, 20.959], [3.736, 9.59, 24.96], [8.983, 0.239, 24.548], [1.849, 0.239, 21.03], [5.478, 4.022, 23.164], [0.232, 4.354, 24.969], [7.233, 8.16, 23.426], [10.293, 5.176, 14.725], [0.229, 6.794, 24.894], [5.475, 6.749, 22.948], [3.456, 5.349, 20.859], [8.934, 6.821, 20.779], [5.487, 9.278, 23.145], [1.982, 6.754, 22.944], [3.614, 2.065, 17.223], [4.988, 4.602, 14.233], [7.227, 1.536, 24.932], [0.234, 9.591, 24.96], [0.232, 1.535, 24.921], [8.988, 1.98, 17.536], [3.734, 8.161, 23.424], [7.227, 6.794, 24.903], [8.6, 10.248, 20.132], [2.693, 7.085, 18.832], [0.158, 7.836, 21.322], [7.145, 9.253, 18.935], [8.974, 6.75, 22.945], [7.236, 9.591, 24.965], [3.917, 8.019, 21.346], [6.804, 1.316, 17.323], [2.027, 3.888, 18.543], [1.981, 5.502, 24.533], [4.316, 5.16, 17.305], [7.227, 2.908, 23.457], [0.185, 3.088, 21.307], [5.5, 9.017, 20.448], [8.98, 5.502, 24.535], [4.136, 0.137, 20.817], [7.466, 8.134, 21.223], [5.485, 0.24, 24.549], [1.986, 1.497, 22.969], [8.828, 3.39, 20.491], [8.982, 9.279, 23.143], [1.985, 0.24, 24.546], [7.728, 9.691, 15.741], [1.977, 3.878, 20.572], [6.391, 9.723, 17.169], [4.628, 9.233, 18.552], [5.467, 3.368, 19.422], [2.044, 9.107, 19.927], [6.576, 0.039, 14.027], [9.491, 10.408, 18.173], [6.665, 6.214, 15.026], [0.348, 9.862, 17.171], [2.918, 8.79, 18.284], [0.522, 1.845, 17.3], [3.508, 5.514, 14.222], [2.019, 10.224, 17.639], [3.855, 2.943, 21.395], [8.377, 1.603, 19.629], [9.013, 2.647, 15.553], [0.432, 9.589, 12.918], [8.203, 4.728, 14.348], [2.253, 5.657, 17.346], [2.748, 5.522, 12.639], [9.308, 8.813, 14.486], [5.74, 6.101, 17.78], [2.032, 1.747, 19.764], [4.381, 7.077, 14.579], [6.714, 0.118, 20.98], [8.881, 7.257, 12.321], [2.082, 2.131, 17.995], [2.153, 5.091, 15.24], [5.442, 3.082, 17.284], [3.113, 8.002, 16.601], [8.88, 6.912, 15.615], [0.085, 5.406, 16.769], [8.605, 10.463, 13.156], [3.54, 2.456, 11.873], [9.631, 6.823, 17.257], [5.322, 3.056, 12.718]]}, "structure_after_r2SCAN": {"cell_angstrom": [10.5, 10.5, 30.0], "elements": "Si O Si Si Si O O Si O O Si O O O O O Si O Si O O O O Si O Si Si O O O O Si O O O Si Si Si O O O Si Si Si Si O Si O O O O O O Si O O Si O O O O O O O O O Si O O Si O O Hf Hf O O O O Hf O Hf O O O O O O O Hf O O O O Hf Hf O O O Hf Hf O O Hf Hf O O O Hf O O O O O O O Hf Hf O Hf O O O O O O O O Hf O Hf O Hf Hf O O Hf O Hf O Hf O Hf Hf O O O Lu O Lu Ge Ge O Ge O O O O O O Lu O Lu Ge O O O O Ge O Lu O O O O O Ge Lu", "tags": "000101000001100001110101011000110100001110110110101011000011010011101011212221211122111211212222122122212211221122212211112211121211211221221111111111111111111111111111111111111", "positions_angstrom": [[4.517, 4.554, 6.015], [3.075, 4.313, 6.708], [4.161, 9.939, 6.032], [7.471, 7.73, 12.116], [8.043, 7.101, 6.098], [4.385, 0.607, 10.015], [4.951, 3.144, 5.358], [3.866, 0.668, 8.513], [1.1, 3.578, 8.375], [8.564, 9.489, 8.464], [5.426, 1.963, 6.375], [9.603, 10.384, 10.667], [0.27, 1.639, 12.135], [9.339, 2.092, 8.103], [1.422, 2.11, 6.268], [8.844, 5.83, 5.501], [1.598, 0.598, 6.848], [6.374, 7.308, 16.688], [8.288, 2.99, 14.367], [7.523, 8.72, 10.827], [9.036, 8.365, 6.16], [6.594, 3.912, 10.954], [6.899, 2.22, 6.941], [9.682, 6.617, 10.86], [2.257, 0.732, 8.327], [6.88, 5.414, 10.627], [8.868, 9.144, 9.967], [7.51, 6.721, 7.595], [4.508, 1.939, 7.729], [8.569, 0.456, 6.206], [0.809, 6.792, 13.603], [2.205, 9.326, 12.692], [5.689, 4.797, 7.122], [6.58, 6.392, 11.938], [2.621, 10.382, 5.813], [6.006, 6.187, 7.894], [9.541, 4.578, 6.217], [8.461, 1.982, 6.722], [5.493, 0.691, 12.456], [5.916, 6.028, 9.479], [9.886, 7.888, 9.907], [9.264, 9.726, 6.996], [4.126, 0.989, 11.571], [1.688, 6.559, 12.213], [1.624, 3.633, 6.822], [0.344, 9.814, 15.444], [10.032, 0.223, 12.181], [5.227, 0.574, 5.56], [5.199, 9.527, 15.395], [0.638, 4.596, 5.958], [0.221, 4.1, 12.973], [5.017, 7.252, 7.173], [2.905, 9.058, 14.113], [4.015, 8.439, 15.115], [9.304, 4.631, 7.85], [4.519, 5.859, 5.024], [5.155, 7.275, 5.547], [0.322, 10.137, 7.041], [7.124, 8.272, 13.574], [6.793, 2.315, 14.525], [6.736, 7.377, 5.163], [8.548, 2.744, 12.731], [4.384, 8.617, 5.126], [4.37, 9.854, 7.672], [2.281, 7.998, 11.773], [9.873, 3.405, 10.376], [10.0, 3.054, 11.972], [8.979, 3.137, 5.7], [0.646, 5.999, 11.092], [10.008, 3.449, 8.735], [2.87, 10.574, 11.993], [8.479, 5.692, 10.329], [4.027, 2.636, 23.299], [2.378, 6.815, 20.604], [9.27, 1.225, 22.813], [4.029, 1.264, 24.773], [2.28, 3.754, 22.996], [9.39, 3.412, 18.453], [0.528, 2.64, 23.294], [7.239, 2.718, 21.256], [5.722, 1.423, 20.66], [1.158, 5.247, 20.136], [5.776, 1.226, 22.813], [4.025, 6.524, 24.744], [7.028, 4.76, 16.718], [6.003, 6.105, 19.382], [9.07, 6.691, 18.629], [2.282, 9.011, 22.985], [5.73, 4.542, 20.665], [0.7, 7.9, 17.392], [7.528, 4.085, 24.817], [8.137, 4.914, 20.683], [4.024, 4.082, 24.819], [0.531, 7.894, 23.265], [5.776, 5.232, 24.382], [9.276, 3.751, 23.002], [10.739, -0.231, 20.853], [4.033, 9.32, 24.803], [9.28, -0.03, 24.39], [2.164, -0.035, 20.902], [5.775, 3.752, 23.007], [0.53, 4.084, 24.812], [7.53, 7.891, 23.269], [10.58, 5.235, 14.6], [0.527, 6.524, 24.737], [5.773, 6.479, 22.791], [3.746, 5.071, 20.705], [9.203, 6.574, 20.623], [5.785, 9.009, 22.988], [2.28, 6.484, 22.786], [3.916, 1.815, 17.016], [5.226, 4.598, 14.028], [7.525, 1.266, 24.774], [0.532, 9.322, 24.803], [0.529, 1.265, 24.764], [9.251, 1.72, 17.472], [4.032, 7.892, 23.266], [7.525, 6.524, 24.745], [8.899, 9.989, 20.055], [3.067, 6.829, 18.673], [0.448, 7.542, 21.163], [7.422, 9.02, 18.841], [9.272, 6.48, 22.787], [7.534, 9.321, 24.808], [4.208, 7.752, 21.201], [7.046, 1.081, 17.299], [2.327, 3.566, 18.341], [2.279, 5.232, 24.375], [4.571, 4.942, 17.117], [7.525, 2.638, 23.3], [0.505, 2.843, 21.157], [5.793, 8.759, 20.341], [9.277, 5.232, 24.378], [4.437, -0.12, 20.695], [7.75, 7.879, 21.096], [5.782, -0.03, 24.392], [2.283, 1.228, 22.811], [9.133, 3.142, 20.375], [9.28, 9.009, 22.986], [2.283, -0.03, 24.389], [7.964, 9.558, 15.675], [2.289, 3.592, 20.371], [6.634, 9.504, 17.109], [4.905, 9.01, 18.45], [5.751, 3.128, 19.23], [2.332, 8.832, 19.79], [6.758, -0.012, 14.042], [9.749, 10.15, 18.098], [6.871, 6.115, 14.902], [0.649, 9.706, 17.105], [3.203, 8.556, 18.159], [0.79, 1.515, 17.198], [3.728, 5.491, 14.021], [2.333, 10.056, 17.559], [4.177, 2.681, 21.235], [8.694, 1.35, 19.567], [9.21, 2.391, 15.527], [0.588, 9.615, 12.788], [8.469, 4.635, 14.41], [2.513, 5.394, 17.232], [2.961, 5.591, 12.447], [9.515, 8.738, 14.363], [5.986, 5.869, 17.648], [2.361, 1.463, 19.618], [4.587, 7.043, 14.408], [7.011, -0.133, 20.878], [9.059, 7.238, 12.29], [2.4, 1.784, 17.83], [2.373, 5.054, 15.05], [5.743, 2.855, 17.038], [3.32, 7.872, 16.454], [9.202, 6.852, 15.507], [0.343, 5.273, 16.656], [8.765, 10.463, 13.148], [3.894, 2.542, 11.839], [9.931, 6.708, 17.16], [5.746, 3.025, 12.598]]}, "run_times": ["melt and quench of 2 cells with the learned potential PET-MAD, 64 runs (177 atoms): 4,263 to 6,006 s each on 4 vCPUs (AMD EPYC).", "r²SCAN relaxation, 127 runs (177 atoms): 154 to 1,325 s each on 16 vCPUs (AMD EPYC, Intel Xeon).", "HSE06 single point, 4 runs (177 atoms): 616 to 988 s each on 16 vCPUs (AMD EPYC, Intel Xeon).", "r²SCAN relaxation (177 atoms): 655 s on 16 vCPUs (Intel Xeon)."]}